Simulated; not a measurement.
{"series": "recombinative desorption, as the crystal changes (reaction: H* + H* → H₂(g); face: (001)-2×1; cover of the other sites: H; site: neighbouring atoms of two dimers in one row; a guest atom: with one Sb atom as the first atom's partner in its dimer)", "what_changes": "the crystal", "about": "These values are gathered from the members' own records, and the series may have further members that aren't given here. A pair of members is compared in the methods that have both. The methods disagree on it if two put it in opposite orders, each by more than any stated margin, and it's otherwise too close to tell if one is within that margin. Signs are counted likewise. A percentage is null where the mean size is within the margin. Agreement between methods doesn't show that they're right.", "quantities": [{"quantity": "the barrier from the lowest earlier minimum on the surface to the saddle, in eV", "methods_and_checks": ["Plane-wave PAW DFT on slabs in the DFT code, with no zero-point terms. A learned potential proposed the structures, r²SCAN+rVV10 converged them, and any other method is a single point on those. This sort of step missed our check against measurements. Against 6 measured barriers to the desorption of H₂ from Si, Ge and diamond, and of HCl and HBr from Ge, with zero-point terms added and the lowest of our mechanisms for each, r²SCAN+rVV10 was off by 0.33 eV on average (15% of their mean size), and too high in 4. On the same structures the error was 0.34 eV (15%) in HSE06-D3(BJ), 0.43 eV (19%) in rev-vdW-DF2, 0.49 eV (21%) in RPBE. Of 8 differences over 0.3 eV between those cases, r²SCAN+rVV10 had the right sign in 8, and was off by 0.63 eV (39%) on average. Most of the references rest on desorption peaks with an assumed prefactor, and are uncertain by about 15%. The largest misses, on diamond, are each for one mechanism. RPBE has no dispersion term, so can put a state that dispersion binds, as it does a large adsorbed molecule, far too high. The methods' agreement is therefore also counted without it."], "members": [{"member": "Ge, at neighbouring atoms of two dimers in one row (Ge–H and Ge–H)", "r²SCAN+rVV10": 1.66, "HSE06-D3(BJ)": 1.72, "rev-vdW-DF2": 1.34, "RPBE": 1.41}, {"member": "Si, at neighbouring atoms of two dimers in one row (Si–H and Si–H)", "r²SCAN+rVV10": 2.35, "HSE06-D3(BJ)": 2.32, "rev-vdW-DF2": 2.1, "RPBE": 2.14, "ωB97M-V": 2.86}], "agreement": {"margin": 0.03, "all methods but RPBE": {"on_each_member's_sign": {"agree": 2, "disagree": 0}, "on_each_pair's_order": {"agree": 1, "disagree": 0}}, "all methods": {"on_each_member's_sign": {"agree": 2, "disagree": 0}, "on_each_pair's_order": {"agree": 1, "disagree": 0}}, "HSE06-D3(BJ) against r²SCAN+rVV10": {"on_each_member's_sign": {"agree": 2, "disagree": 0}, "on_each_pair's_order": {"agree": 1, "disagree": 0}, "mean_difference": 0.015, "mean_absolute_difference_as_percent_of_the_mean_size": 2.2, "mean_absolute_difference_in_changes_between_members_as_percent_of_their_mean_size": 13.0}, "rev-vdW-DF2 against r²SCAN+rVV10": {"on_each_member's_sign": {"agree": 2, "disagree": 0}, "on_each_pair's_order": {"agree": 1, "disagree": 0}, "mean_difference": -0.285, "mean_absolute_difference_as_percent_of_the_mean_size": 14.2, "mean_absolute_difference_in_changes_between_members_as_percent_of_their_mean_size": 10.1}, "RPBE against r²SCAN+rVV10": {"on_each_member's_sign": {"agree": 2, "disagree": 0}, "on_each_pair's_order": {"agree": 1, "disagree": 0}, "mean_difference": -0.23, "mean_absolute_difference_as_percent_of_the_mean_size": 11.5, "mean_absolute_difference_in_changes_between_members_as_percent_of_their_mean_size": 5.8}}}, {"quantity": "the largest rise on the whole way from the reactants to the products, any desorption included, in eV", "methods_and_checks": ["Plane-wave PAW DFT on slabs in the DFT code, with no zero-point terms. A learned potential proposed the structures, r²SCAN+rVV10 converged them, and any other method is a single point on those. This sort of step missed our check against measurements. Against 6 measured barriers to the desorption of H₂ from Si, Ge and diamond, and of HCl and HBr from Ge, with zero-point terms added and the lowest of our mechanisms for each, r²SCAN+rVV10 was off by 0.33 eV on average (15% of their mean size), and too high in 4. On the same structures the error was 0.34 eV (15%) in HSE06-D3(BJ), 0.43 eV (19%) in rev-vdW-DF2, 0.49 eV (21%) in RPBE. Of 8 differences over 0.3 eV between those cases, r²SCAN+rVV10 had the right sign in 8, and was off by 0.63 eV (39%) on average. Most of the references rest on desorption peaks with an assumed prefactor, and are uncertain by about 15%. The largest misses, on diamond, are each for one mechanism. RPBE has no dispersion term, so can put a state that dispersion binds, as it does a large adsorbed molecule, far too high. The methods' agreement is therefore also counted without it."], "members": [{"member": "Ge, at neighbouring atoms of two dimers in one row (Ge–H and Ge–H)", "r²SCAN+rVV10": 1.66, "HSE06-D3(BJ)": 1.72, "rev-vdW-DF2": 1.34, "RPBE": 1.41}, {"member": "Si, at neighbouring atoms of two dimers in one row (Si–H and Si–H)", "r²SCAN+rVV10": 2.35, "HSE06-D3(BJ)": 2.34, "rev-vdW-DF2": 2.25, "RPBE": 2.14, "ωB97M-V": 2.86}], "agreement": {"margin": 0.03, "all methods but RPBE": {"on_each_member's_sign": {"agree": 2, "disagree": 0}, "on_each_pair's_order": {"agree": 1, "disagree": 0}}, "all methods": {"on_each_member's_sign": {"agree": 2, "disagree": 0}, "on_each_pair's_order": {"agree": 1, "disagree": 0}}, "HSE06-D3(BJ) against r²SCAN+rVV10": {"on_each_member's_sign": {"agree": 2, "disagree": 0}, "on_each_pair's_order": {"agree": 1, "disagree": 0}, "mean_difference": 0.025, "mean_absolute_difference_as_percent_of_the_mean_size": 1.7, "mean_absolute_difference_in_changes_between_members_as_percent_of_their_mean_size": 10.1}, "rev-vdW-DF2 against r²SCAN+rVV10": {"on_each_member's_sign": {"agree": 2, "disagree": 0}, "on_each_pair's_order": {"agree": 1, "disagree": 0}, "mean_difference": -0.21, "mean_absolute_difference_as_percent_of_the_mean_size": 10.5, "mean_absolute_difference_in_changes_between_members_as_percent_of_their_mean_size": 31.9}, "RPBE against r²SCAN+rVV10": {"on_each_member's_sign": {"agree": 2, "disagree": 0}, "on_each_pair's_order": {"agree": 1, "disagree": 0}, "mean_difference": -0.23, "mean_absolute_difference_as_percent_of_the_mean_size": 11.5, "mean_absolute_difference_in_changes_between_members_as_percent_of_their_mean_size": 5.8}}}, {"quantity": "the reaction energy, in eV", "methods_and_checks": ["Plane-wave PAW DFT on slabs in the DFT code, with no zero-point terms. A learned potential proposed the structures, r²SCAN+rVV10 converged them, and any other method is a single point on those. This sort of step missed our check against measurements. Against 6 measured barriers to the desorption of H₂ from Si, Ge and diamond, and of HCl and HBr from Ge, with zero-point terms added and the lowest of our mechanisms for each, r²SCAN+rVV10 was off by 0.33 eV on average (15% of their mean size), and too high in 4. On the same structures the error was 0.34 eV (15%) in HSE06-D3(BJ), 0.43 eV (19%) in rev-vdW-DF2, 0.49 eV (21%) in RPBE. Of 8 differences over 0.3 eV between those cases, r²SCAN+rVV10 had the right sign in 8, and was off by 0.63 eV (39%) on average. Most of the references rest on desorption peaks with an assumed prefactor, and are uncertain by about 15%. The largest misses, on diamond, are each for one mechanism. RPBE has no dispersion term, so can put a state that dispersion binds, as it does a large adsorbed molecule, far too high. The methods' agreement is therefore also counted without it."], "members": [{"member": "Ge, at neighbouring atoms of two dimers in one row (Ge–H and Ge–H)", "r²SCAN+rVV10": 1.59, "HSE06-D3(BJ)": 1.6, "rev-vdW-DF2": 1.12, "RPBE": 1.01}, {"member": "Si, at neighbouring atoms of two dimers in one row (Si–H and Si–H)", "r²SCAN+rVV10": 2.32, "HSE06-D3(BJ)": 2.34, "rev-vdW-DF2": 2.25, "RPBE": 2.1, "ωB97M-V": 2.73}], "agreement": {"margin": 0.03, "all methods but RPBE": {"on_each_member's_sign": {"agree": 2, "disagree": 0}, "on_each_pair's_order": {"agree": 1, "disagree": 0}}, "all methods": {"on_each_member's_sign": {"agree": 2, "disagree": 0}, "on_each_pair's_order": {"agree": 1, "disagree": 0}}, "HSE06-D3(BJ) against r²SCAN+rVV10": {"on_each_member's_sign": {"agree": 2, "disagree": 0}, "on_each_pair's_order": {"agree": 1, "disagree": 0}, "mean_difference": 0.015, "mean_absolute_difference_as_percent_of_the_mean_size": 0.8, "mean_absolute_difference_in_changes_between_members_as_percent_of_their_mean_size": 1.4}, "rev-vdW-DF2 against r²SCAN+rVV10": {"on_each_member's_sign": {"agree": 2, "disagree": 0}, "on_each_pair's_order": {"agree": 1, "disagree": 0}, "mean_difference": -0.27, "mean_absolute_difference_as_percent_of_the_mean_size": 13.8, "mean_absolute_difference_in_changes_between_members_as_percent_of_their_mean_size": 54.8}, "RPBE against r²SCAN+rVV10": {"on_each_member's_sign": {"agree": 2, "disagree": 0}, "on_each_pair's_order": {"agree": 1, "disagree": 0}, "mean_difference": -0.4, "mean_absolute_difference_as_percent_of_the_mean_size": 20.5, "mean_absolute_difference_in_changes_between_members_as_percent_of_their_mean_size": 49.3}}}]}